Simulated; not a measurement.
{"formula": "Cs2CeGdS4", "space_group": "P-3m1", "property": "relaxed structure and formation energy", "method": {"name": "r²SCAN+rVV10", "program": "dft", "known_error": "On compounds with a large volume per atom in our tests, it missed measured formation enthalpies by 0.06 eV per atom and volumes by 1.7% on average."}, "notes": ["A learned potential took the relaxation's first steps, and DFT finished it. No distortion of lower symmetry was looked for, except any that an order of spins or orbitals brings, so the crystal may be unstable against one.", "The hull is built from a list of measured and predicted phases of these elements, in the same method. Most of those were relaxed by a learned potential and then loosely by DFT, which in a few left the potential's cell as it was.", "A label such as S1 counts that element's sites, in the structure's order.", "Our list of phases has no other structure of this formula, so none was compared.", "r²SCAN leaves the 4f electron of trivalent Ce at the Fermi level, which can make an insulator a metal. A partly filled 4f shell has several states in r²SCAN, and a calculation can end in one that is up to 0.1 eV per atom above the lowest.", "Its gap is called direct or indirect in the zone of the magnetic cell, which is 4 times as large as the crystal's primitive cell and folds its bands.", "Beside the open 4f shell of trivalent Ce, Eu or Yb, the gap in r²SCAN+rVV10 usually opens at the 4f levels, and was 4 to 8 times too narrow in our tests on five oxides.", "r²SCAN+rVV10 can choose the wrong magnetic order, or give one to a crystal that really has none.", "The moment on Ce is the spin alone, without the orbital moment, which opposes the spin and is usually larger."], "caution": "Some of these results are doubtful; see the notes after them.", "values": {"formation_energy_eV_per_atom": -2.13, "energy_above_hull_meV_per_atom": 5, "cohesive_energy_eV_per_atom": 4.94, "band_gap_eV": 0.63, "gap_is_direct": true, "least_direct_gap_eV": 0.63, "density_g_per_cm3": 4.74, "volume_Å3_per_atom": 30.3, "magnetic_order": "antiferromagnetic", "kind_of_order_is_decided_in_this_method": false, "net_moment_μB_per_formula_unit": 0.0, "dimensions_of_bonding": 3, "is_polar": false, "nearest_neighbours_Å": {"Gd–S": 2.81, "Ce–S": 2.86, "Cs–S": 3.48}, "neighbours": {"Cs": "6 S at 3.48 Å [CsS₆ trigonal prism]", "Ce": "6 S at 2.86 Å [CeS₆ octahedron, angles 86 to 94°]", "Gd": "6 S at 2.81 Å [GdS₆ octahedron, angles 84 to 96°]", "S1": "3 Gd at 2.81 Å and 3 Cs at 3.48 Å", "S2": "3 Ce at 2.86 Å and 3 Cs at 3.48 Å"}, "lowest_mixture_of_other_formulas": [{"formula": "CsCeS2", "space_group": "P6_3/mmc", "share_of_atoms": 0.5, "formation_energy_eV_per_atom": -2.132, "structure_is_by_analogy": true}, {"formula": "CsGdS2", "space_group": "P6_3/mmc", "share_of_atoms": 0.5, "formation_energy_eV_per_atom": -2.139}], "energy_above_that_mixture_meV_per_atom": 5}, "structure": {"cell": {"a": 4.177, "c": 16.039}, "sites": [["Cs", "2d", "1/3", "2/3", 0.2529], ["Ce", "1a", 0, 0, 0], ["Gd", "1b", 0, 0, 0.5], ["S", "2d", "1/3", "2/3", 0.5905], ["S", "2d", "1/3", "2/3", 0.9038]], "relaxed_in": "r²SCAN+rVV10", "before_relaxation": {"source": "a calculated one from the Open Quantum Materials Database", "space_group": "P-3m1", "cell": {"a": 4.222, "c": 16.147}, "sites": [["Cs", "2d", "1/3", "2/3", 0.2537], ["Ce", "1a", 0, 0, 0], ["Gd", "1b", 0, 0, 0.5], ["S", "2d", "1/3", "2/3", 0.5896], ["S", "2d", "1/3", "2/3", 0.9022]]}}, "notes_on_the_results": {"notes": ["The lowest orders that were compared lie within 1 meV per magnetic atom of each other, so in this method the crystal would order only below about 10 K, if at all, unless other pairs of spins couple more strongly.", "Through its 6 S, Ce shares edges with 6 Ce. Through its 6 S, Gd shares edges with 6 Gd. That count leaves out Cs.", "The formation energy is relative to bcc Cs, fcc Ce, ferromagnetic hcp Gd and orthorhombic S₈.", "The magnetic order is undecided, since the lowest states are too close to rank with confidence.", "The gap depends on the order: in r²SCAN+rVV10 and on the same k-points, another state, with a net moment of 8.0 μB per formula unit, has a gap that is 0.14 eV narrower."]}, "run_times": {"relaxation_and_ground_state": ["The learned potential PET-OMat, first guess at the structure, which DFT may not use (8 atoms): 7 s on 4 vCPUs (AMD EPYC).", "r²SCAN+rVV10 single point, 5 runs (8 atoms, spin-polarised): from 52 s (98 k-points, light settings) to 2.3 min (225 k-points) on 4 vCPUs (Intel Xeon), summing to 6.4 min.", "r²SCAN+rVV10 single point, 10 runs (spin-polarised): from 17 s (16 atoms, 48 k-points, light settings) to 2.9 min (32 atoms, 72 k-points) on 16 vCPUs, summing to 9.5 min.", "r²SCAN+rVV10 relaxation (8 atoms, 98 k-points, spin-polarised, 5 steps): 65 s on 16 vCPUs (Intel Xeon).", "r²SCAN+rVV10 single point with band energies, 2 runs (32 atoms, 72 k-points, spin-polarised): 3.1 min (bands at 25 k-points) and 3.3 min (bands at 75 k-points) on 16 vCPUs (AMD EPYC).", "Together these used 5.0 vCPU-hours."]}}